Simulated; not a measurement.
{"formula": "TiCo6Al", "space_group": "P4/mmm", "property": "orbital make-up of the electronic states", "method": {"name": "r²SCAN, with Löwdin's projections of the states", "program": "our DFT code", "known_error": "In our tests on 61 crystals, our DFT code and VASP agreed within 0.05 eV on a centre and 1 point on a share nine times in ten, but another choice of orbitals often changes a share by 10 to 60% of itself, and typically moves a centre by 0.1 eV, or by 0.3 for an early metal's d and 0.7 for a metal's p."}, "notes": ["Our DFT code projects the states on free atoms' orbitals, made orthogonal by Löwdin's method, and our own script averages over energy, so counts and shares are approximate.", "A shell's centre is the mean energy of the middle 80% of its filled states, over all its element's atoms, and its marks are the means around their 10% and 90% points. Its count includes its share of the bonds, so a formally empty shell has one too.", "Energies are from the Fermi level, and states are counted down to −12 eV, or −17 for Ti 3d and Al 3p. A shell may have gaps between its marks, so its centre is a mean and needn't be a level. Weight in a distant band can pull a mark far out, and the centre too.", "Densities of states are of both spins, and are converged to about 5%, except beside narrow peaks and in dips. Those at the Fermi level are averaged over about 0.1 eV, so beside a steep edge they take in its tail.", "The rest of the states lies in shells that aren't named, such as most elements' outer s, or in no orbital, as between the atoms. Most metals' empty p shells aren't projected on, so their neighbours' counts and shares take in part of that weight.", "The remaining notes are on the crystal's structure and ground state.", "r²SCAN puts the magnetic metals Cr, Fe and Co too low in energy beside many of their compounds, so one that has been made can seem unstable, most of all where that element is among its competing phases.", "r²SCAN can give a metal moments that are too large, or that the real one lacks, and can choose the wrong order."], "structure": {"cell": {"a": 3.603, "c": 7.093}, "sites": [["Ti", "1a", 0, 0, 0], ["Co", "1c", 0.5, 0.5, 0], ["Co", "1d", 0.5, 0.5, 0.5], ["Co", "4i", 0, 0.5, 0.2537], ["Al", "1b", 0, 0, 0.5]], "relaxed_in": "r²SCAN", "starting_structure": "a guess, made by putting other elements into another crystal's structure, and relaxing or resizing it with learned potentials"}, "values": {"filled_shells": {"Ti 3d": {"electrons_per_atom": 3.0, "centre_eV": -2.72, "lower_mark_eV": -4.8, "upper_mark_eV": -0.7}, "Co 3d": {"electrons_per_atom": 7.8, "centre_eV": -2.65, "lower_mark_eV": -4.5, "upper_mark_eV": -0.9}, "Al 3p": {"electrons_per_atom": 2.6, "centre_eV": -4.43, "lower_mark_eV": -7.3, "upper_mark_eV": -1.6}}, "states_at_the_fermi_level_per_eV_per_atom": 0.47, "mean_states_per_eV_per_atom_in_ranges_from_the_fermi_level": {"−1.5 to 0 eV": 0.96, "−0.3 to 0 eV": 0.5, "0 to 0.3 eV": 0.76, "0 to 1.5 eV": 0.92}, "shares_at_the_fermi_level_percent": {"Co 3d": 78, "Ti 3d": 7, "Al 3p": 6, "the rest": 9}, "states_at_the_fermi_level_per_eV_per_atom_of_its_element": {"Ti 3d": 0.26, "Co 3d": 0.49, "Al 3p": 0.24}}, "ground_state": {"method": "r²SCAN", "program": "our DFT code", "energy_above_hull_meV_per_atom": 142, "magnetic_order": "ferrimagnetic"}, "notes_on_the_results": {"notes": ["Within 1.5 eV of the Fermi level the density of states, per eV and atom and averaged over about 0.1 eV, is highest (1.37) at −0.95 eV. Within 1.5 eV of the Fermi level it is lowest (0.46) at −0.05 eV."]}, "run_times": {"this_property": ["Our DFT code, r²SCAN single point with density of states (8 atoms, 500 k-points, 3,240-point k-mesh for the density of states, spin-polarised): 35 s on 16 vCPUs (AMD EPYC)."]}}